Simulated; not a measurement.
{"formula": "AgCrSe2", "space_group": "R3m", "property": "quasiparticle band gap", "method": {"name": "G₀W₀ from r²SCAN, without phonons or spin–orbit coupling, but for the values that name the coupling", "program": "VASP 6.6.1", "known_error": "In our tests on 16 magnetic insulators of 3d metals, G₀W₀ from r²SCAN missed the measured gap, mostly an optical one, by 0.35 eV on average and by 1.1 at worst, and was usually too narrow."}, "notes": ["Whether the gap is direct is judged in the zone of the magnetic cell, which is twice as large as the crystal's primitive cell and folds its bands.", "VASP gives the quasiparticle levels, in the ground state's magnetic order, and our own scripts extrapolate them in k-points and basis and interpolate them between k-points.", "The remaining notes are on the crystal's structure and ground state.", "r²SCAN can choose the wrong magnetic order, or give one to a crystal that really has none."], "caution": "The crystal's structure or ground state is in some doubt; see the notes after the results.", "structure": {"cell": {"a": 3.729, "c": 21.108}, "sites": [["Ag", "3a", 0, 0, 0], ["Cr", "3a", 0, 0, 0.1511], ["Se", "3a", 0, 0, 0.417], ["Se", "3a", 0, 0, 0.8801]], "relaxed_in": "r²SCAN", "starting_structure": "a measured one from the Crystallography Open Database"}, "values": {"band_gap_eV": 1.41, "gap_type": "indirect", "least_direct_gap_eV": 1.79, "numerical_error_eV": 0.1, "band_gap_with_spin_orbit_eV": 1.27, "band_gap_in_r²SCAN_eV": 0.83, "quasiparticle_weight_at_valence_top": 0.76, "quasiparticle_weight_at_conduction_bottom": 0.7}, "measured": ["Measured: band gap 0.5 eV (ordered layered phase, single crystal, optical conductivity from reflectivity).", "Measured on CrAgSe2 (R3m): smallest direct gap 0.84 eV (film, 100 nm, optical absorption edge)."], "ground_state": {"method": "r²SCAN", "program": "our DFT code", "energy_above_hull_meV_per_atom": 0, "band_gap_eV": 0.83, "magnetic_order": "antiferromagnetic"}, "notes_on_the_results": {"notes": ["By their charge within the atoms' spheres, at the nearest k-points that were calculated, the states at the top are 57% Se p, and those at the bottom 54% Cr d. In these runs r²SCAN's own gap is 0.83 eV. The electrons' permittivity ε∞, in the RPA on r²SCAN's orbitals, is 12.2 on the finest mesh. The quasiparticles' weights Z are 0.76 at the top and 0.70 at the bottom.", "Convergence: meshes of 16 and 32 k-points, with the screening and the empty bands cut off at 100 eV, put the two edge states 1.59 eV apart. Extrapolating the mesh changes that by +0.01 eV, and extrapolating the basis by −0.18 eV. These steps are numerical, and only their sum is G₀W₀'s gap. The basis's effect was found on a coarse mesh, with cutoffs of up to 340 eV, and carried to these states by a fit on their orbitals. The gap's numerical error is about ±0.10 eV, mostly from the basis.", "With spin–orbit coupling and the spins along c, the gap is 1.27 eV. The shifts are those of like states in self-consistent r²SCAN+U, at the edges' k-points and others near them in energy. That run has a U of 4 eV, starts from the collinear filling of the d orbitals, and tries no other.", "The remaining notes are on the crystal's structure and ground state.", "Learned potentials relaxed some other structures of this formula and put them higher, and DFT didn't calculate them, so one may still be lower."]}, "run_times": {"this_property": ["Our DFT code, r²SCAN single point with band energies (8 atoms, 256 k-points, bands at 3 k-points, spin-polarised): 16 s on 4 vCPUs (AMD EPYC)."]}}